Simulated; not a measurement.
{"formula": "Hf2ZrCoIr2Al3", "space_group": "Amm2", "property": "plasma frequency and Fermi velocity", "method": {"name": "r²SCAN", "program": "The DFT code and BoltzTraP2 26.3.1", "known_error": "In our tests on 28 metals, its plasma frequencies missed the measured ones by 13% in the median and were mostly too high, most of all in the magnets Fe and FeSn, at 1.7 and 2.6 times the measured."}, "notes": ["BoltzTraP2 interpolated the bands from 240 irreducible k-points. The sums over the Fermi surface are at 300 K, without spin–orbit coupling. The plasma frequency is Drude's, unscreened. All electrons are taken to have one mean free path λ, which isn't calculated. Correlations that make electrons heavier are left out.", "These are the figures of the magnetic order that is given, and can change much with that order.", "The remaining notes are on the crystal's structure and ground state.", "r²SCAN puts the magnetic metals Cr, Fe and Co too low in energy beside many of their compounds, so one that has been made can seem unstable, most of all where that element is among its competing phases.", "r²SCAN can give a metal moments that are too large, or that the real one lacks, and can choose the wrong order."], "values": {"plasma_frequency_eV": 2.41, "rms_fermi_velocity_1e5_m_per_s": 2.7, "resistivity_times_mean_free_path_1e-16_ohm_m2": 26.1, "lowest_plasma_frequency_eV": 1.71, "highest_plasma_frequency_eV": 3.38, "resistivity_times_mean_free_path_along_best_axis_1e-16_ohm_m2": 14.7, "resistivity_times_mean_free_path_along_worst_axis_1e-16_ohm_m2": 43.8, "spin_polarisation_of_current_percent": -2}, "structure": {"cell": {"a": 3.285, "b": 12.552, "c": 7.215}, "sites": [["Hf", "4d", 0, 0.1975, 0], ["Zr", "2a", 0, 0, 0.406], ["Co", "2a", 0, 0, 0.8021], ["Ir", "4e", 0.5, 0.1679, 0.3017], ["Al", "2b", 0.5, 0, 0.0566], ["Al", "4e", 0.5, 0.1282, 0.6756]], "relaxed_in": "r²SCAN", "starting_structure": "a calculated one from the Open Quantum Materials Database"}, "ground_state": {"method": "r²SCAN", "program": "dft", "energy_above_hull_meV_per_atom": 37, "magnetic_order": "ferromagnetic"}, "notes_on_the_results": {"notes": ["The plasma frequency is 3.38 eV along a, 1.74 along b and 1.71 along c, with a root mean square of 2.41.", "The resistivity times λ is 14.7 × 10⁻¹⁶ Ω m² along a, 42.1 along c and 43.8 along b, with a harmonic mean of 26.1.", "The mean plasma frequency is 1.69 eV for the majority spin and 1.72 eV for the minority spin, which add in squares. In these sums the two spins have 0.27 and 0.23 states per eV and atom, with root-mean-square velocities of 2.56 and 2.86 × 10⁵ m/s. With one relaxation time, the current's spin polarisation is 2%, in favour of the minority spin."]}, "run_times": {"this_property": ["r²SCAN single point with band energies, 3 runs (9 atoms, 600 k-points, spin-polarised): from 34 s (bands at 100 k-points) to 58 s (bands at 320 k-points) on 16 vCPUs (AMD EPYC), summing to 2.3 min.", "BoltzTraP2, band interpolation and Boltzmann transport, 2 runs (9 atoms, 11 bands): 4 s (100 irreducible k-points) and 4 s (240 irreducible k-points) on 4 vCPUs (AMD EPYC).", "Together these used 38 vCPU-minutes."]}}